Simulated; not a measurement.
{"material": "amorphous Si₇₈Mg₂₂ oxide", "family": "silicate glasses and oxynitrides", "design": {"base": "Si", "second": "Mg", "second_percent": 22, "third": null, "third_percent": 0, "fourth": null, "fourth_percent": 0, "nitrogen": 0}, "nominal_atomic_percent": {"Mg": 7.91, "O": 64.03, "Si": 28.06}, "method": "The learned potential PET-MAD-S 1.6 cooled 6 melts of about 100 atoms (starting temperature 3800 to 4300 K) at 83 to 95 K/ps, with its pressure corrected to DFT's, to 45% of their starting temperature, and then to 300 K in a few ps. r²SCAN+rVV10 then relaxed each glass's atoms and volume at 0 K. Springs kept the hot anions from pairing. So fast a quench leaves more disorder than a real glass has, and the composition may really crystallise or unmix. VASP then calculated the cells in r²SCAN+rVV10 at one k-point, without spin. A cell counts as relaxed if no force is over 0.15 eV/Å. A learned potential proposes how the ions follow a strain or a field, and directions in which it slides are pinned. That can leave one cell's modulus a fifth too high. The moduli are Voigt's averages, an upper bound. Neighbours are counted within 1.32 times the cation's usual distance to its three nearest anions, and their means are over the cations. The mean bond length averages each kind of bond's median. The formation energy is from the elements' crystals and molecules, whose runs had their own cutoff and k-meshes, with no correction. The electrons' responses are plain r²SCAN's. The spectrum is of independent electrons on a finer mesh, with the empty bands raised by HSE06's shift. Tauc's line is fitted where α is 30,000 to 200,000 per cm, and no gap is given where it ends well below the cells' lowest transitions. The index is at 633 nm, from ε∞ in a finite field, with that spectrum's dispersion.", "check_against_measurements": {"summary": "Against measurements on dense films and bulk glasses of oxides and oxynitrides, this method's mean error, and its root-mean-square error in a change, were: density 1% low and 5% (45 cases); Young's modulus 18% low and 21% (29 cases); index 1% high and 3% (34 cases); dielectric constant κ 3% low and 37% (76 cases); Tauc gap 13% low and 23% (31 cases, and 1 with no value). Over amorphous materials of all sorts, they were 1% high and 2% for 50 bond lengths, and 1% high and 13% for 53 coordination numbers. No formation energy or thermal conductivity was compared.", "properties": {"density": {"bar": "met", "least_change_taken_as_resolved": "12%"}, "Young's modulus": {"bar": "missed, with an error in a change of 21% (23% among films), against a bar of 11% and 64% for predicting no change", "least_change_taken_as_resolved": "26%"}, "refractive index": {"bar": "missed, with an error in a change of 4.1% among films, against a bar of 3.5% and 19% for predicting no change", "least_change_taken_as_resolved": "7%"}, "dielectric constant κ": {"bar": "missed, with an error in a change of 37% (45% among films), against a bar of 15% and 90% for predicting no change", "least_change_taken_as_resolved": "57%"}, "Tauc gap": {"bar": "missed, with an error in a change of 23%, against a bar of 9% and 39% for predicting no change", "least_change_taken_as_resolved": "26%"}, "mean bond length": {"bar": "missed, with an error in a change of 2.7% among films, against a bar of 2% and 22% for predicting no change", "least_change_taken_as_resolved": "4%"}, "mean coordination number": {"bar": "missed, with an error in a change of 13% (15% among films), against a bar of 10% and 69% for predicting no change", "least_change_taken_as_resolved": "17%"}}}, "density_g_per_cm3": {"mean": 2.31, "standard_error": 0.043, "cells": 6}, "youngs_modulus_gpa": {"mean": 64.575, "standard_error": 2.826, "cells": 6}, "refractive_index": {"mean": 1.49, "standard_error": 0.014, "cells": 4}, "static_dielectric_constant": {"mean": 4.682, "standard_error": 0.316, "cells": 4}, "tauc_gap_ev": {"mean": 6.513, "standard_error": 0.092, "cells": 4}, "mean_coordination": {"mean": 4.102, "standard_error": 0.015, "cells": 6}, "mean_bond_length_angstrom": {"mean": 1.716, "standard_error": 0.003, "cells": 6}, "formation_energy_ev_per_atom": {"mean": -2.941, "standard_error": 0.012, "cells": 6}, "reuss_lower_bound_on_youngs_modulus_gpa": 51.038, "neighbours": {"Mg": {"O": {"number": 4.458, "median_distance_angstrom": 2.011}}, "O": {"Mg": {"number": 0.557, "median_distance_angstrom": 2.011}, "Si": {"number": 1.75, "median_distance_angstrom": 1.622}}, "Si": {"O": {"number": 4.0, "median_distance_angstrom": 1.622}}}, "spectrum": {"note": "Near and below the gap it includes the defect states that so fast a quench leaves.", "photon_energy_ev": [5.5, 6.0, 6.5, 7.0, 7.5, 8.0, 8.5, 9.0, 9.5], "epsilon_2": [0.003, 0.019, 0.041, 0.065, 0.133, 0.244, 0.406, 0.564, 0.754]}, "notes_on_the_results": {"remarks": ["HSE06's highest filled and lowest empty levels at Γ, which may be a defect's, lie 5.22, 5.41, 5.52, 5.63 eV apart in the cells. It puts the six levels on each side of the gap 1.10 eV further apart, on average, than r²SCAN does.", "Tauc's line is fitted to the cells' mean r²SCAN spectrum of independent electrons, raised by that much, where α is 30,000 to 200,000 cm⁻¹. α first reaches 10,000 cm⁻¹ at 6.70 eV and 100,000 cm⁻¹ at 8.50 eV.", "The cells' own indices are 1.475, 1.530, 1.471, 1.483, and those cells' mean density is 2.308 g/cm³."]}, "run_times": ["melt and quench on the learned potential PET-MAD-S 1.6 (with VASP's single points, to correct its pressure), 6 runs (100 atoms): 4,690 to 6,564 s each on 4 vCPUs (AMD EPYC).", "r²SCAN+rVV10 relaxation in VASP, 6 runs (100 atoms): 219 to 513 s each on 16 vCPUs (AMD EPYC, Intel Xeon).", "r²SCAN response to a field in VASP, 4 runs (100 atoms): 860 to 1,780 s each on 16 vCPUs (AMD EPYC, Intel Xeon).", "r²SCAN response to a field in VASP (again, by damped steps, as the Born charges had missed their sum rule), 2 runs (100 atoms): 1,414 to 1,898 s each on 16 vCPUs (AMD EPYC).", "r²SCAN+rVV10 force constants in VASP, 4 runs (100 atoms): 515 to 1,082 s each on 16 vCPUs (AMD EPYC).", "r²SCAN+rVV10 elastic constants in VASP, 6 runs (100 atoms): 725 to 1,249 s each on 16 vCPUs (AMD EPYC, Intel Xeon).", "HSE06 levels in VASP, 4 runs (100 atoms): 118 to 178 s each on 16 vCPUs (AMD EPYC, Intel Xeon).", "r²SCAN optical spectrum in VASP, 4 runs (100 atoms): 382 to 762 s each on 16 vCPUs (AMD EPYC)."]}